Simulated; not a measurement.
{"formula": "CuAuSe4", "space_group": "P2_1/m", "property": "point defect", "of": {"defect": "O on Se's site", "site": ["Se", "4f", 0.1038, 0.4995, 0.3054]}, "method": {"name": "HSE06 supercell at one k-point, with the atoms held where r²SCAN left them after a search in PBEsol, and corrected for its size", "program": "VASP 6.6.1, with our DFT code for the band gap and the permittivities, and pydefect 0.10.1 for the correction"}, "notes": ["An electron that might trap itself beside it wasn't sought. Only the nearest neighbours are listed, so longer bonds may be left out.", "The remaining notes are on the crystal's structure and ground state.", "r²SCAN puts Cu's and Ag's filled d levels too high, so such a compound's gap is typically 0.6 to 1.1 eV too narrow, and can close."], "caution": "Some of these results are doubtful; see the notes after them.", "values": {"host_band_gap_eV": 0.48, "stable_charges": [0], "transition_levels": []}, "structure": {"cell": {"a": 4.488, "b": 7.453, "c": 8.124, "beta": 93.62}, "sites": [["Cu", "2e", 0.4605, 0.25, 0.3385], ["Au", "2a", 0, 0, 0], ["Se", "2e", 0.5676, 0.25, 0.632], ["Se", "2e", 0.6541, 0.25, 0.0675], ["Se", "4f", 0.1038, 0.4995, 0.3054]], "relaxed_in": "r²SCAN", "starting_structure": "a measured one from the Crystallography Open Database"}, "ground_state": {"method": "r²SCAN", "program": "our DFT code", "energy_above_hull_meV_per_atom": 0, "magnetic_order": "none"}, "notes_on_the_results": {"notes": ["Charges from +2 to −2 were calculated, in a supercell of 48 atoms whose images lie 11.0 Å apart. There, at one mean-value k-point, away from Γ, VASP relaxed 20 defect structures with PBEsol, and then, with r²SCAN, the best at each charge that the defect held. A relaxation stops, often at its first step in the second functional, once it is predicted to gain under 4 meV more in the first or 8 meV in the second, and that gain is counted. One that runs out of steps may have up to 50 meV left. The size correction (after Kumagai and Oba) uses a static permittivity of 12 to 22 by axis. Of three sites it is on the one that is lowest at a charge of 0, by 0.10 and 0.16 eV in PBEsol. Its other charges were started only there, and on another site its levels may differ.", "VASP then ran HSE06 on two of the defect's structures and on the perfect cell, with the atoms held. Those are the states that were stable in r²SCAN or might become so, and the hybrid hasn't tested any other charge. The valence-band top is the perfect cell's highest level, moved by r²SCAN's step from its k-point to the true top, and the gap of 0.5 eV is HSE06's by our DFT code. These values leave out spin–orbit coupling, which widens the ground state's gap by 0.02 eV.", "The defect is neutral at every Fermi level, with no level found in the gap. No positive state was found to be stable in the gap. No negative state was found to be stable in the gap (though the crossing (0/−1) lies only 0.49 eV inside the conduction band).", "Counting from the valence-band top, the study from r²SCAN's energies, in the same gap, has no level in the gap.", "At a charge of 0, it has 1 Se at 1.78 Å and 1 Au at 2.16 Å, where Se had 1 Se at 2.41 Å, 1 Cu at 2.46 Å and 1 Au at 2.50 Å (of which 1 Cu is now 3.36 Å away), and lies 0.5 Å off the site.", "At a charge of −1, HSE06 leaves a force of 0.7 eV/Å, net of any in the perfect cell, on an atom of a localised state that misses being stable by 0.49 eV, so that state might gain up to some tenths of an eV by relaxing."], "on_the_method": {"known_error": "This sort of defect wasn't checked systematically, but donors' levels deeper than 0.1 eV were 0.3 eV from measured ones on average, and anion vacancies' 0.5 eV."}}, "run_times": {"this_property": ["Our DFT code, r²SCAN single point (12 atoms, 45 k-points): 13 s on 4 vCPUs (Intel Xeon).", "Our DFT code, HSE06 single point with band energies (12 atoms, 54 k-points, bands at 8 k-points): 5.4 min on 16 vCPUs (Intel Xeon).", "Our DFT code, HSE06 single point (12 atoms, 54 k-points): 2.1 min on 16 vCPUs (Intel Xeon).", "Our DFT code, r²SCAN single point with band energies (12 atoms, 72 k-points, bands at 4 k-points): 19 s on 4 vCPUs (Intel Xeon).", "Our DFT code, r²SCAN DFPT Γ-point phonons, permittivity and Born charges with their ground state (12 atoms, 160 k-points, further k-points of its own for the field's response): 6.1 min on 16 vCPUs (AMD EPYC).", "pydefect, finite-size charge corrections, 18 runs: 2 to 3 s each on 4 vCPUs, summing to 40 s.", "Its runs, timed or not, include those on the perfect crystal, and the semilocal search for the defect's structures."]}}